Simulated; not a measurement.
{"formula": "Rb2Li3GaO4", "space_group": "Ibam", "property": "refractive index and optical absorption", "method": {"name": "r²SCAN by independent particles, moved to HSE06's gap, without excitons, local fields, phonons or spin–orbit coupling", "program": "dft", "known_error": "In our tests on 54 crystals with direct gaps over 1.2 eV, it missed the refractive index measured below the gap by 3% on average, while Abbe numbers were about a quarter too high, and absorption near the edge was often only half the measured."}, "notes": ["The remaining notes are on the crystal's structure and ground state.", "The gap in r²SCAN is typically 20 to 30% too narrow, by our tests."], "values": {"refractive_index_at_long_wavelengths": 1.68, "electronic_permittivity": 2.83, "refractive_index_at_589_nm": 1.7, "refractive_index_at_589_nm_by_polarisation": {"along a": 1.7, "along b": 1.71, "along c": 1.71}, "birefringence_at_long_wavelengths": 0.002, "birefringence_at_589_nm": 0.002, "abbe_number": 46, "onset_of_direct_absorption_at_1_per_μm_eV": 5.48, "onset_above_band_gap_eV": 0.16, "onset_of_direct_absorption_at_10_per_μm_eV": 6.0, "direct_absorption_at_589_nm_per_μm": 0, "efficiency_of_an_ideal_solar_cell_0.5_μm_thick_by_direct_absorption_percent": 0.0}, "structure": {"cell": {"a": 4.891, "b": 9.716, "c": 11.381}, "sites": [["Rb", "8j", 0.2327, 0.1295, 0], ["Li", "4a", 0, 0, 0.25], ["Li", "8g", 0, 0.2399, 0.25], ["Ga", "4b", 0.5, 0, 0.25], ["O", "16k", 0.2348, 0.3811, 0.17]], "relaxed_in": "r²SCAN", "starting_structure": "a calculated one from the Materials Project"}, "ground_state": {"method": "r²SCAN", "program": "dft", "energy_above_hull_meV_per_atom": 0, "magnetic_order": "none"}, "notes_on_the_results": {"notes": ["Every transition is moved up by 0.93 eV, which makes the least direct gap 5.45 eV, as in HSE06. The band gap in HSE06 is 5.32 eV, and without phonons nothing is absorbed between the two.", "The transition across r²SCAN's least direct gap, at Γ, is allowed: its Kane energy 2|p|²/m is 3.18 eV, as a mean over polarisations (3.6 along a, 6.0 along b and 0.00 along c). That is summed over the 2 transitions within about 0.03 eV of the lowest. Another strong transition lies only 0.06 eV higher, and isn't counted.", "The polarisations' onsets lie close together: their spread, from where one reaches 1 per μm to where all do, is 0.02 eV.", "Up to 12 eV, the mean ε₂, smoothed by 0.1 eV, has peaks of 3.4 at 9.1 eV and 2.5 at 11.1 eV.", "The onsets share the error of HSE06's gap. In our tests on crystals other than halides to which it gave 4 to 6 eV, HSE06 missed 14 measured band gaps by 0.4 eV on average, nearly always too narrow, and 28 edges of absorption by as much, either way."]}, "run_times": {"this_property": ["HSE06 single point with band energies (20 atoms, 24 k-points, bands at 2 k-points): 11 s on 16 vCPUs (AMD EPYC).", "r²SCAN single point with independent-particle optics (20 atoms, 72 k-points, 36-point k-mesh for the optics, 123 bands, k·p interpolation between the k-points): 48 s on 4 vCPUs (AMD EPYC).", "r²SCAN single point with independent-particle optics (20 atoms, 72 k-points, 1 k-point for the optics, 38 empty bands): 15 s on 4 vCPUs (AMD EPYC).", "Together these used 7.1 vCPU-minutes."]}}